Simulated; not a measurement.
{"formula": "CuAu7Ga2Sb2", "space_group": "I4/mmm", "property": "plasma frequency and Fermi velocity", "method": {"name": "r²SCAN", "program": "The DFT code and BoltzTraP2 26.3.1", "known_error": "In our tests on 28 metals, its plasma frequencies missed the measured ones by 13% in the median and were mostly too high, most of all in the magnets Fe and FeSn, at 1.7 and 2.6 times the measured."}, "notes": ["BoltzTraP2 interpolated the bands from 5373 irreducible k-points. The sums over the Fermi surface are at 300 K, without spin–orbit coupling. The plasma frequency is Drude's, unscreened. All electrons are taken to have one mean free path λ, which isn't calculated. Correlations that make electrons heavier are left out."], "structure": {"cell": {"a": 3.976, "c": 31.379}, "sites": [["Cu", "2a", 0, 0, 0], ["Au", "2b", 0, 0, 0.5], ["Au", "4e", 0, 0, 0.2998], ["Au", "8g", 0, 0.5, 0.0667], ["Ga", "4e", 0, 0, 0.3788], ["Sb", "4e", 0, 0, 0.2116]], "relaxed_in": "r²SCAN", "starting_structure": "a calculated one from the Alexandria database"}, "values": {"plasma_frequency_eV": 5.77, "rms_fermi_velocity_1e5_m_per_s": 9.08, "resistivity_times_mean_free_path_1e-16_ohm_m2": 14.8, "lowest_plasma_frequency_eV": 2.92, "highest_plasma_frequency_eV": 6.76, "resistivity_times_mean_free_path_along_best_axis_1e-16_ohm_m2": 10.9, "resistivity_times_mean_free_path_along_worst_axis_1e-16_ohm_m2": 50.5}, "ground_state": {"method": "r²SCAN", "program": "dft", "energy_above_hull_meV_per_atom": 75, "magnetic_order": "none"}, "notes_on_the_results": {"notes": ["The plasma frequency is 6.76 eV in the ab plane and 2.92 along c, with a root mean square of 5.77. On their own k-mesh, these sums have 0.32 states per eV and atom at the Fermi level.", "The resistivity times λ is 10.9 × 10⁻¹⁶ Ω m² in the ab plane and 50.5 along c, with a harmonic mean of 14.8.", "The remaining notes are on the crystal's structure and ground state.", "The crystal's relaxation began in space group C2/m with 12 atoms in the primitive cell, and ended within 0.03 Å of the higher symmetry of space group I4/mmm."]}, "run_times": {"this_property": ["r²SCAN single point with band energies, 16 runs (12 atoms, 192 k-points): from 21 s (bands at 113 k-points) to 2.0 min (bands at 896 k-points) on 16 vCPUs, summing to 19 min.", "BoltzTraP2, band interpolation and Boltzmann transport, 4 runs (12 atoms, 11 bands): from 15 s (113 irreducible k-points) to 50 s (1,944 irreducible k-points) on 4 vCPUs (AMD EPYC), summing to 1.9 min.", "BoltzTraP2, band interpolation and Boltzmann transport (12 atoms, 11 bands, 5,373 irreducible k-points): 74 s on 32 vCPUs (AMD EPYC).", "Together these used 5.9 vCPU-hours."]}}